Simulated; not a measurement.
{"formula": "Ni3P", "space_group": "I-4", "property": "the elastic constants, and the bulk, shear and Young's moduli", "method": {"name": "small strains, starting from the crystal as relaxed in r²SCAN+rVV10", "program": "our DFT code", "run_in": "r²SCAN+rVV10", "as_run": ["Our DFT code strained the relaxed crystal, in r²SCAN+rVV10."], "in_general": "The cell is strained slightly along each independent direction, its atoms are relaxed, and the elastic constants are read from the stresses, in the ground state's own method and magnetic order. The moduli are Hill's means for a dense polycrystal at 0 K. They say how a perfect crystal gives at first, and nothing of when it yields or breaks. Our DFT code, VASP or ABINIT gives the forces and stresses, and our own scripts fit the constants to them. Outside our DFT code they also relax the atoms, and they correct VASP's stress for its cutoff."}, "notes": ["Our DFT code strained the relaxed crystal, in r²SCAN+rVV10."], "structure": {"cell": {"a": 8.84, "c": 4.316}, "sites": [["Ni", "8g", 0.0328, 0.1345, 0.2265], ["Ni", "8g", 0.0767, 0.6117, 0.0089], ["Ni", "8g", 0.1678, 0.7203, 0.4947], ["P", "8g", 0.0486, 0.2149, 0.7307]], "relaxed_in": "r²SCAN+rVV10", "starting_structure": "a measured one from the Crystallography Open Database"}, "values": {"bulk_modulus_in_GPa": 229, "shear_modulus_in_GPa": 66, "Young's_modulus_in_GPa": 179}, "notes_on_the_results": {"notes": ["Elastic constants in GPa (atoms relaxed under strains of about 2%, x along a and y in the plane of a and b): C₁₁ = 295, C₁₂ = 201, C₁₃ = 189, C₃₃ = 311, C₄₄ = 71.1, C₆₆ = 84.4, C₁₆ = −3.0.", "A polycrystal, by Hill's mean: bulk modulus 229 GPa, shear modulus 65.5 GPa, Young's modulus 179 GPa, Poisson's ratio 0.37."]}, "run_times": {"this_calculation": ["Our DFT code, r²SCAN+rVV10 relaxation in a fixed cell for the elastic constants, 4 runs (16 atoms, 14×14×14 k-mesh, 5 steps): 26 to 60 min each on 16 vCPUs (Intel Xeon), summing to 2.8 h."]}}